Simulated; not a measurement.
{"formula": "BaY2Si2O7F2", "space_group": "P-1", "property": "point defect", "of": {"defect": "Cl on O's site", "site": ["O", "2i", 0.2942, 0.554, 0.6399]}, "method": {"name": "DD-RSH-CAM supercell at one k-point, with the atoms held where r²SCAN left them after a search in PBEsol, and corrected for its size", "program": "VASP 6.6.1, with our DFT code for the band gap and the permittivities, and pydefect 0.10.1 for the correction", "known_error": "Seventeen donors' levels were 0.19 eV from measured ones on average, but the six deeper than 0.1 eV were 0.4 off and the worst 1.7."}, "notes": ["The study in r²SCAN has these doubts. A charge more negative than −1 would be unusual for this defect, and isn't counted. Its last electrons may be trapped on the host's atoms beside it. Whether a charge more negative than −1 is stable isn't known, since that turns on an energy that this method can't give. The hybrid ran only on its structures, so a level beside a charge of −2 isn't settled here either.", "In our tests on nine oxides of Zn, Cd or main-group metals, DD-RSH-CAM's gap was always wider than the measured one, by 0.7 eV on average. So this gap may be too wide, and levels may lie nearer one edge or both than is given.", "The remaining notes are on the crystal's structure and ground state.", "The gap in r²SCAN is typically 20 to 30% too narrow, by our tests."], "caution": "Some of these results are doubtful; see the notes after them.", "values": {"host_band_gap_eV": 9.04, "stable_charges": [1, -1], "further_charges_may_be_stable": true, "transition_levels": [{"charges": "+1/-1", "above_valence_band_eV": 6.54, "below_conduction_band_eV": 2.5}]}, "structure": {"cell": {"a": 5.168, "b": 6.842, "c": 11.744, "alpha": 92.96, "beta": 102.14, "gamma": 111.48}, "sites": [["Ba", "2i", 0.094, 0.3803, 0.2497], ["Y", "2i", 0.1729, 0.2017, 0.624], ["Y", "2i", 0.3166, 0.1948, 0.9559], ["Si", "2i", 0.2722, 0.9321, 0.218], ["Si", "2i", 0.372, 0.7516, 0.5656], ["O", "2i", 0.0215, 0.2737, 0.7909], ["O", "2i", 0.1272, 0.8534, 0.5558], ["O", "2i", 0.1722, 0.0587, 0.1168], ["O", "2i", 0.2942, 0.554, 0.6399], ["O", "2i", 0.3171, 0.0689, 0.3476], ["O", "2i", 0.4253, 0.7027, 0.4395], ["O", "2i", 0.448, 0.1183, 0.7846], ["F", "2i", 0.2862, 0.8261, 0.9457], ["F", "2i", 0.346, 0.4817, 0.0705]], "relaxed_in": "r²SCAN", "starting_structure": "a measured one from the Crystallography Open Database"}, "ground_state": {"method": "r²SCAN", "program": "our DFT code", "energy_above_hull_meV_per_atom": 0, "magnetic_order": "none"}, "notes_on_the_results": {"notes": ["Charges from +1 to −3 were calculated, in a supercell of 84 atoms whose images lie 10.0 Å apart. There, at one mean-value k-point, away from Γ, VASP relaxed 20 defect structures with PBEsol, and then, with r²SCAN, the best at each charge that the defect held. A relaxation stops, often at its first step in the second functional, once it is predicted to gain under 4 meV more in the first or 8 meV in the second, and that gain is counted. One that runs out of steps may have up to 50 meV left. The size correction (after Kumagai and Oba) uses a static permittivity of 9.1 to 10.8 by axis. Of three sites it is on the one that is lowest at a charge of +1, by 0.47 and 1.51 eV in PBEsol. Its other charges were started only there, and on another site its levels may differ. Of the seven sites that O has, only three were calculated.", "VASP then ran DD-RSH-CAM on five of the defect's structures and on the perfect cell, with the atoms held. Those are the states that were stable in r²SCAN or might become so, and the hybrid hasn't tested any other charge. The valence-band top is the perfect cell's highest level, moved by r²SCAN's step from its k-point to the true top, and the gap of 9.0 eV is DD-RSH-CAM's by our DFT code. DD-RSH-CAM's share of exact exchange falls from 100% at short range to 33% at long range, which is the inverse of the crystal's electronic permittivity, and is half way between at 0.3 Å.", "As the Fermi level rises through the gap, the defect's charge seems to go from +1 to −1, then −2, then −3. (+1/−1) lies 6.54 eV above the valence-band top and 2.50 eV below the conduction-band bottom. It takes more than one electron at once (negative U), and there the charge 0 lies 0.82 eV higher. (−1/−2) isn't settled, and came out 8.40 eV above the valence-band top and 0.64 eV below the conduction-band bottom. (−2/−3) isn't settled, and came out 8.59 eV above the valence-band top and 0.45 eV below the conduction-band bottom.", "Counting from the valence-band top, the study from r²SCAN's energies, in HSE06's gap of 6.9 eV, has (+1/−1) at 4.92 eV; (−1/−2) at 6.75 eV; (−2/−3) at 6.86 eV. That puts (+1/−1) 2.01 eV, (−1/−2) 0.18 eV and (−2/−3) 0.07 eV below HSE06's conduction-band bottom. Not all of that study's levels are settled.", "At a charge of +1, it has 1 Si at 2.12 Å, 1 Y at 2.66 Å and 1 Ba at 2.90 Å, where O had 1 Si at 1.62 Å, 1 Y at 2.24 Å and 1 Ba at 2.76 Å, and lies 0.4 Å off the site. At a charge of −1, it has 3 O at 2.54 to 3.01 Å, 3 F at 2.69 to 3.08 Å, 3 Y at 2.83 to 2.88 Å and 2 Ba at 2.84 to 3.08 Å, where O had 1 Si at 1.62 Å, 1 Y at 2.24 Å and 2 Ba at 2.76 to 3.01 Å (of which 1 Si is now 3.32 Å away), and lies 2.1 Å off the site, and one F atom has moved 1.2 Å away from the defect's site. At a charge of −2, with one unpaired electron and 65% of the atoms' spin on one Y, it has 3 O at 2.56 to 3.06 Å, 3 F at 2.68 to 3.07 Å, 3 Y at 2.77 to 2.92 Å and 2 Ba at 2.87 to 3.01 Å, where O had 1 Si at 1.62 Å, 1 Y at 2.24 Å and 2 Ba at 2.76 to 3.01 Å (of which 1 Si is now 3.23 Å away), and lies 2.1 Å off the site, and one F atom has moved 1.1 Å away from the defect's site. At a charge of −3, it has 2 O at 2.58 to 2.76 Å, 2 F at 2.71 to 2.79 Å, 2 Ba at 2.84 to 2.91 Å, 2 Y at 2.85 Å and 1 Si at 3.10 Å, where O had 1 Si at 1.62 Å, 1 Y at 2.24 Å and 2 Ba at 2.76 to 3.01 Å, and lies 1.9 Å off the site, and one F atom has moved 0.8 Å away from the defect's site.", "At a charge of −2, DD-RSH-CAM leaves a force of 0.8 eV/Å, net of any in the perfect cell, on an atom, so that state might gain up to some tenths of an eV by relaxing.", "At a charge of −1 and −2 it has moved so far that it is really an interstitial beside a vacancy. Only the nearest neighbours are listed, so longer bonds may be left out."]}, "run_times": {"this_property": ["Our DFT code, r²SCAN DFPT permittivity and Born charges with their ground state (28 atoms, 30 k-points, further k-points of its own for the field's response): 30 s on 16 vCPUs (AMD EPYC).", "Our DFT code, RPA@r²SCAN dielectric matrix at one q-point with its ground state (28 atoms, 4 k-points, 1,560 empty bands, 150 eV screening cutoff): 82 s on 16 vCPUs (AMD EPYC).", "Our DFT code, DD-RSH-CAM single point (28 atoms, 18 k-points): 2.5 min on 16 vCPUs (AMD EPYC).", "Our DFT code, DD-RSH-CAM's screened stand-in single point with band energies (28 atoms, 18 k-points, bands at 1 k-point): 3.0 min on 16 vCPUs (AMD EPYC).", "Our DFT code, r²SCAN single point (28 atoms, 30 k-points): 21 s on 4 vCPUs (Intel Xeon Platinum 8488C).", "Our DFT code, HSE06 single point with band energies (28 atoms, 18 k-points, bands at 1 k-point): 2.9 min on 16 vCPUs (AMD EPYC).", "Our DFT code, r²SCAN single point with band energies (28 atoms, 72 k-points, bands at 4 k-points): 14 s on 16 vCPUs (AMD EPYC).", "Our DFT code, r²SCAN DFPT Γ-point phonons, permittivity and Born charges with their ground state (28 atoms, 30 k-points, further k-points of its own for the field's response): 90 s on 16 vCPUs (AMD EPYC).", "pydefect, finite-size charge corrections, 25 runs: 2 to 4 s each on 4 vCPUs, summing to 61 s.", "Its runs, timed or not, include those on the perfect crystal, and the semilocal search for the defect's structures."]}}